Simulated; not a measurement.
{"formula": "RbNb3O8", "space_group": "Pmmn", "property": "refractive index and optical absorption", "method": {"name": "r²SCAN by independent particles, moved to HSE06's gap, without excitons, local fields, phonons or spin–orbit coupling", "program": "dft", "known_error": "In our tests on 54 crystals with direct gaps over 1.2 eV, it missed the refractive index measured below the gap by 3% on average, while Abbe numbers were about a quarter too high, and absorption near the edge was often only half the measured."}, "notes": ["The onsets share the error of HSE06's gap. In our tests on 35 oxides of early transition metals to which it gave over 4 eV, HSE06's gap was always wider than the measured one, mostly an edge of absorption, by 1.0 eV on average.", "The remaining notes are on the crystal's structure and ground state.", "In a wide-gap oxide of Ti, V, Nb, Ta, Mo or W, the gap in r²SCAN is typically 0 to 15% below the measured edge of absorption, by our tests."], "structure": {"origin_choice": 2, "cell": {"a": 3.804, "b": 9.122, "c": 11.204}, "sites": [["Rb", "2a", 0.25, 0.25, 0.0524], ["Nb", "2b", 0.25, 0.75, 0.4882], ["Nb", "4e", 0.25, 0.0617, 0.7222], ["O", "2a", 0.25, 0.25, 0.5622], ["O", "2a", 0.25, 0.25, 0.8036], ["O", "4e", 0.25, 0.5524, 0.8476], ["O", "4e", 0.25, 0.5939, 0.3279], ["O", "4e", 0.25, 0.5961, 0.5907]], "relaxed_in": "r²SCAN", "starting_structure": "a guess, made by putting other elements into another crystal's structure, and relaxing or resizing it with learned potentials"}, "values": {"refractive_index_at_long_wavelengths": 1.96, "electronic_permittivity": 3.84, "refractive_index_at_589_nm": 2.01, "refractive_index_at_589_nm_by_polarisation": {"along a": 1.97, "along b": 2.07, "along c": 1.99}, "birefringence_at_long_wavelengths": 0.094, "birefringence_at_589_nm": 0.099, "abbe_number": 27, "onset_of_direct_absorption_at_1_per_μm_eV": 4.4, "onset_above_band_gap_eV": 0.31, "onset_of_direct_absorption_at_10_per_μm_eV": 4.75, "direct_absorption_at_589_nm_per_μm": 0, "efficiency_of_an_ideal_solar_cell_0.5_μm_thick_by_direct_absorption_percent": 0.0}, "ground_state": {"method": "r²SCAN", "program": "dft", "energy_above_hull_meV_per_atom": 0, "magnetic_order": "none"}, "notes_on_the_results": {"notes": ["Every transition is moved up by 1.02 eV, which makes the least direct gap 4.36 eV, as in HSE06. The band gap in HSE06 is 4.09 eV, and without phonons nothing is absorbed between the two.", "The transition across r²SCAN's least direct gap, at Γ, is weak: its Kane energy 2|p|²/m is 0.35 eV, as a mean over polarisations (1.0 along a, 0.00 along b and 0.00 along c). That is summed over the 2 transitions within about 0.03 eV of the lowest. The first transition at that point whose mean Kane energy is 1 eV or more lies 0.37 eV higher.", "Some polarisation reaches 1 per μm at 4.37 eV, and at 4.80 eV all of them do, a spread of 0.43 eV. By axis, it is first reached at 4.37 eV along a, 4.56 eV along b and 4.80 eV along c.", "Up to 11 eV, the mean ε₂, smoothed by 0.1 eV, has peaks of 5.2 at 7.3 eV and 5.1 at 9.9 eV."]}, "run_times": {"this_property": ["HSE06 single point with band energies (24 atoms, 12 k-points, bands at 4 k-points): 10 s on 16 vCPUs (AMD EPYC).", "r²SCAN single point with independent-particle optics (24 atoms, 48 k-points, 206 bands, k·p interpolation between the k-points): 3.5 min on 4 vCPUs (Intel Xeon).", "r²SCAN single point with independent-particle optics (24 atoms, 48 k-points, 1 k-point for the optics, 70 empty bands): 58 s on 4 vCPUs (Intel Xeon).", "Together these used 20 vCPU-minutes."]}}